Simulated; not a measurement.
{"material": "amorphous SiO₂/largely crystalline HfO₂ with an oxide layer of 75% Ge and 25% In", "family": "dipole layers between amorphous silica and largely crystalline hafnia", "design": {"dopant": "In", "codopant": "Ge", "share": 75}, "added_cations_1e14_per_cm2": {"Ge": 5.44, "In": 1.81}, "method": "Learned potentials made this structure. NEP89 quenched the two films, and PET-MAD relaxed them, and then, with every mass set to 25 u, melted the middle of the stack at 5000 K, held it at 3200 K for 4.5 ps, cooled it to 1400 K in 9 ps and then to 100 K, and relaxed it. r²SCAN at 500 eV (PAW, Γ point, dipole correction) then relaxed it for up to 12 steps, towards 0.12 eV/Å. Atoms tagged 0 stayed where the potentials put them, and those tagged 2 moved as one body. The undoped stacks' and crystalline oxides' values were calculated beforehand in the DFT code, with the same PAW files. A threshold shift is the vacuum step of a blank, which is the same stack with a layer of HfO₂, less this stack's.", "check_against_measurements": "This method missed its check: for six elements, differences between mean shifts were 0.32 V off, where 0.25 was allowed and predicting no change gives 0.44. That supports a large change's direction, and not its size. The other quantities are unchecked. No measured shift was compared for Ge. No measured shift was compared for In.", "limits": "There is no silicon channel, gate metal or fixed charge, and the layer was put at the interface by hand. The potentials have no explicit long-range electrostatics. PET-MAD's energies favour large dipoles more than r²SCAN's do, so it probably exaggerates differences between layers. The slab's free faces can set its gap. The melt's height is fixed by an assumed volume for each oxide, which the added thickness mostly repeats.", "note": "This is one small glass. Its step scatters from glass to glass by 0.6 to 1.2 V, depending on the layer, so only the mean of many is a prediction. A state's shares are as the DFT code divides it among the atoms, and another division would give other shares.", "zero_of_the_shifts": "The blank only adds HfO₂ to HfO₂, which should shift nothing, yet its vacuum step lies 0.26 ± 0.05 V from that of the stack with no layer, for an unknown cause. So the zero of these shifts is unsure by about that much, and those from the blank were mostly more negative than the measured ones. This layer's mean shift is negative from the blank and positive from the stack with no layer, so the calculation doesn't show which way it moves a threshold.", "threshold_shift_of_all_cells_V": {"mean": -0.107, "standard_error": 0.071, "cells": 124, "mean_from_the_stack_with_no_layer": 0.168}, "r2SCAN": {"vacuum_step_hafnia_less_silica_eV": -1.874, "slab_gap_eV": 3.401, "highest_filled_state_shares": {"O": 0.96, "Si": 0.02, "Hf": 0.01, "Ge": 0.0, "In": 0.01}, "lowest_empty_state_shares": {"O": 0.51, "Si": 0.01, "Hf": 0.05, "Ge": 0.1, "In": 0.33}, "threshold_shift_V": 0.179, "largest_force_left_eV_per_angstrom": 0.09, "dopants": {"Ge": {"effective_coordination_number": 4.62, "oxygen_bond_angstrom": 1.81, "share_of_its_oxygens_on_Si": 0.08, "share_of_its_oxygens_on_Hf": 0.67}, "In": {"effective_coordination_number": 5.04, "oxygen_bond_angstrom": 2.143, "share_of_its_oxygens_on_Si": 0.12, "share_of_its_oxygens_on_Hf": 0.62}}, "Si_O_Si_bridges": 45, "oxygens_on_one_Si": 6, "O_O_bonds": 0}, "structure_from_the_learned_potentials": {"cell_angstrom": [10.5, 10.5, 29.0], "elements": "O O O O O Si Si O O O O O O O Si O O Si O O O Si Si Si Si O O Si O O O Si O Si O O O O O O O Si O O O Si O Si O O Si Si O O Si O Si O O Si Si O O O Si O Si O O Si O Si O O O O Hf Hf O Hf Hf O O O O O O O O Hf O O Hf Hf O Hf O Hf Hf O O O Hf O Hf Hf O Hf O Hf O O O O Hf O Hf Hf O Hf O Hf O Hf O O O O O O O O O O O O O O O Hf Hf Hf O O O Ge O O O In O Ge O O O Ge O O Ge O O In O Ge O O Ge", "tags": "00010000110000011110000101110100111110010010011010111110110100111001111021121221221111122221212221111121122211212212122211121112221211222121211211111111111111111111111", "positions_angstrom": [[8.595, 2.858, 5.15], [7.49, 2.323, 7.46], [4.572, 2.184, 7.744], [7.098, 8.525, 17.691], [8.938, 7.068, 8.401], [7.246, 3.088, 6.051], [4.482, 1.883, 6.155], [7.182, 4.684, 6.333], [7.574, 3.763, 11.726], [4.816, 0.239, 9.348], [0.291, 10.341, 7.814], [3.583, 8.041, 5.698], [9.866, 8.601, 6.108], [5.073, 6.066, 6.262], [10.054, 2.414, 5.752], [0.332, 9.61, 12.562], [4.885, 6.415, 11.457], [4.628, 1.844, 9.315], [3.238, 2.168, 10.151], [5.875, 2.416, 5.471], [7.478, 7.368, 6.3], [3.532, 6.531, 6.302], [8.811, 2.454, 8.382], [5.447, 7.883, 11.09], [6.568, 6.095, 6.836], [8.82, 3.702, 9.4], [2.321, 5.438, 11.902], [2.65, 1.05, 11.2], [2.935, 6.519, 7.822], [3.558, 4.885, 9.716], [10.207, 0.818, 5.414], [3.209, 9.513, 6.285], [4.767, 4.008, 11.92], [9.941, 8.634, 11.658], [10.093, 1.05, 14.23], [2.05, 0.105, 14.217], [9.005, 1.143, 9.304], [2.65, 5.409, 5.488], [6.499, 6.269, 8.457], [5.878, 2.529, 10.097], [4.184, 0.282, 5.91], [2.167, 3.931, 6.029], [1.062, 5.727, 9.605], [8.343, 9.506, 7.927], [10.048, 2.59, 7.362], [7.652, 6.862, 9.418], [6.16, 2.023, 12.823], [9.527, 10.202, 8.824], [8.223, 5.944, 10.58], [0.786, 3.398, 5.326], [3.848, 5.202, 11.28], [0.778, 0.462, 13.283], [9.794, 9.286, 10.156], [4.194, 8.428, 10.231], [0.839, 5.762, 11.227], [2.064, 4.099, 7.664], [3.612, 9.654, 9.392], [2.36, 10.257, 10.247], [1.741, 9.798, 5.69], [8.744, 4.45, 10.83], [8.673, 8.107, 7.132], [3.147, 9.31, 7.888], [10.205, 4.61, 11.54], [5.884, 8.57, 12.494], [7.231, 8.079, 13.332], [3.262, 2.797, 5.624], [2.335, 5.307, 8.734], [6.805, 8.009, 10.178], [8.532, 8.499, 12.433], [6.094, 3.108, 11.604], [4.364, 8.939, 16.158], [0.245, 10.005, 6.224], [3.942, 2.786, 23.784], [4.5, 7.162, 17.979], [8.408, 3.665, 17.682], [1.5, 2.786, 23.844], [8.895, 1.005, 19.778], [2.65, 4.535, 23.418], [9.15, 8.035, 21.83], [9.232, 1.816, 15.807], [0.061, 6.284, 22.32], [9.19, 9.79, 23.78], [5.148, 6.358, 20.287], [10.117, 0.842, 18.078], [10.266, 6.241, 20.249], [7.901, 6.274, 19.358], [2.93, 1.833, 16.672], [9.19, 2.79, 23.782], [6.748, 2.787, 23.837], [2.648, 1.035, 23.418], [6.429, 1.038, 22.019], [7.726, 2.646, 19.708], [7.896, 4.537, 23.411], [4.131, 4.615, 19.727], [1.5, 9.784, 23.843], [0.063, 2.787, 22.314], [9.152, 1.043, 21.826], [6.42, 9.78, 16.312], [3.972, 1.135, 19.628], [8.209, 5.88, 16.355], [5.508, 6.292, 15.861], [1.507, 9.805, 16.94], [2.649, 8.034, 23.42], [7.552, 1.004, 16.624], [1.038, 6.713, 18.725], [5.311, 6.288, 22.31], [6.425, 4.538, 22.02], [7.896, 8.036, 23.412], [5.654, 4.515, 18.377], [6.484, 2.738, 17.972], [3.902, 1.038, 21.832], [10.443, 5.045, 18.04], [6.749, 6.288, 23.835], [3.942, 9.79, 23.789], [8.663, 8.198, 19.649], [3.9, 8.041, 21.833], [3.874, 7.904, 19.742], [7.899, 1.038, 23.409], [1.178, 1.036, 22.028], [0.064, 9.785, 22.313], [2.8, 3.189, 19.108], [9.017, 4.532, 19.578], [5.065, 2.764, 20.223], [5.312, 2.787, 22.311], [5.252, 1.126, 18.081], [8.567, 3.566, 15.098], [2.019, 8.524, 19.233], [1.176, 4.538, 22.032], [1.502, 6.285, 23.85], [3.945, 6.288, 23.786], [10.15, 8.275, 18.304], [6.75, 9.788, 23.838], [2.637, 6.049, 19.705], [7.753, 9.938, 19.826], [9.147, 4.543, 21.827], [3.898, 4.541, 21.83], [9.19, 6.286, 23.791], [10.414, 2.852, 19.958], [1.177, 8.031, 22.031], [2.98, 10.463, 15.874], [5.311, 9.788, 22.314], [1.141, 2.451, 18.313], [1.339, 1.446, 12.074], [6.427, 8.038, 22.021], [3.648, 2.745, 14.101], [1.869, 5.737, 15.567], [3.069, 6.723, 14.723], [2.848, 4.435, 16.281], [0.186, 2.968, 16.561], [6.939, 5.064, 14.876], [0.22, 5.398, 15.237], [4.009, 7.182, 16.235], [10.348, 9.876, 20.19], [7.239, 6.478, 13.476], [2.086, 6.825, 16.966], [3.86, 3.098, 15.8], [3.874, 0.648, 12.203], [4.945, 0.516, 15.0], [4.684, 1.423, 13.534], [7.18, 8.951, 14.73], [0.25, 7.215, 11.61], [6.58, 6.443, 17.713], [2.013, 0.732, 19.085], [9.518, 4.639, 16.432], [4.65, 9.766, 20.096], [5.613, 3.305, 16.033], [0.838, 9.811, 18.591]]}, "structure_after_r2SCAN": {"cell_angstrom": [10.5, 10.5, 29.0], "elements": "O O O O O Si Si O O O O O O O Si O O Si O O O Si Si Si Si O O Si O O O Si O Si O O O O O O O Si O O O Si O Si O O Si Si O O Si O Si O O Si Si O O O Si O Si O O Si O Si O O O O Hf Hf O Hf Hf O O O O O O O O Hf O O Hf Hf O Hf O Hf Hf O O O Hf O Hf Hf O Hf O Hf O O O O Hf O Hf Hf O Hf O Hf O Hf O O O O O O O O O O O O O O O Hf Hf Hf O O O Ge O O O In O Ge O O O Ge O O Ge O O In O Ge O O Ge", "tags": "00010000110000011110000101110100111110010010011010111110110100111001111021121221221111122221212221111121122211212212122211121112221211222121211211111111111111111111111", "positions_angstrom": [[8.595, 2.858, 5.15], [7.49, 2.323, 7.46], [4.572, 2.184, 7.744], [7.168, 8.557, 17.602], [8.938, 7.068, 8.401], [7.246, 3.088, 6.051], [4.482, 1.883, 6.155], [7.182, 4.684, 6.333], [7.604, 3.782, 11.727], [4.846, 0.237, 9.346], [0.291, 10.341, 7.814], [3.583, 8.041, 5.698], [9.866, 8.601, 6.108], [5.073, 6.066, 6.262], [10.054, 2.414, 5.752], [0.406, 9.613, 12.516], [4.906, 6.429, 11.458], [4.665, 1.844, 9.303], [3.285, 2.187, 10.14], [5.875, 2.416, 5.471], [7.478, 7.368, 6.3], [3.532, 6.531, 6.302], [8.811, 2.454, 8.382], [5.467, 7.898, 11.082], [6.568, 6.095, 6.836], [8.831, 3.705, 9.398], [2.346, 5.44, 11.901], [2.685, 1.062, 11.164], [2.935, 6.519, 7.822], [3.567, 4.899, 9.713], [10.207, 0.818, 5.414], [3.209, 9.513, 6.285], [4.808, 4.018, 11.886], [9.99, 8.647, 11.627], [10.134, 1.062, 14.156], [2.098, 0.128, 14.156], [9.001, 1.141, 9.305], [2.65, 5.409, 5.488], [6.499, 6.269, 8.457], [5.925, 2.544, 10.056], [4.184, 0.282, 5.91], [2.167, 3.931, 6.029], [1.069, 5.73, 9.609], [8.343, 9.506, 7.927], [10.048, 2.59, 7.362], [7.656, 6.861, 9.413], [6.204, 2.013, 12.753], [9.527, 10.202, 8.824], [8.236, 5.947, 10.571], [0.786, 3.398, 5.326], [3.873, 5.214, 11.27], [0.824, 0.476, 13.224], [9.833, 9.28, 10.129], [4.213, 8.433, 10.221], [0.864, 5.765, 11.229], [2.064, 4.099, 7.664], [3.635, 9.657, 9.379], [2.382, 10.273, 10.22], [1.741, 9.798, 5.69], [8.772, 4.461, 10.823], [8.673, 8.107, 7.132], [3.147, 9.31, 7.888], [10.229, 4.616, 11.541], [5.915, 8.606, 12.471], [7.285, 8.135, 13.279], [3.262, 2.797, 5.624], [2.335, 5.307, 8.734], [6.822, 8.017, 10.17], [8.576, 8.569, 12.385], [6.134, 3.121, 11.561], [4.455, 8.942, 16.039], [0.245, 10.005, 6.224], [4.044, 2.826, 23.676], [4.59, 7.18, 17.865], [8.498, 3.71, 17.579], [1.602, 2.826, 23.736], [9.004, 1.023, 19.672], [2.751, 4.575, 23.311], [9.251, 8.075, 21.722], [9.311, 1.856, 15.728], [0.163, 6.324, 22.212], [9.292, 9.83, 23.672], [5.256, 6.397, 20.179], [10.23, 0.862, 17.973], [10.364, 6.289, 20.138], [8.002, 6.293, 19.252], [3.017, 1.833, 16.605], [9.291, 2.83, 23.674], [6.85, 2.827, 23.729], [2.75, 1.075, 23.31], [6.531, 1.078, 21.911], [7.833, 2.654, 19.6], [7.997, 4.577, 23.303], [4.24, 4.654, 19.61], [1.602, 9.824, 23.735], [0.165, 2.827, 22.206], [9.254, 1.083, 21.718], [6.491, 9.84, 16.25], [4.075, 1.164, 19.524], [8.325, 5.928, 16.245], [5.603, 6.276, 15.754], [1.622, 9.824, 16.861], [2.75, 8.074, 23.312], [7.641, 1.062, 16.575], [1.15, 6.747, 18.625], [5.413, 6.328, 22.202], [6.527, 4.578, 21.912], [7.998, 8.076, 23.304], [5.769, 4.546, 18.278], [6.579, 2.75, 17.875], [4.003, 1.078, 21.724], [10.539, 5.087, 17.928], [6.851, 6.328, 23.728], [4.044, 9.83, 23.682], [8.775, 8.204, 19.552], [4.002, 8.081, 21.725], [3.99, 7.937, 19.631], [8.0, 1.078, 23.302], [1.279, 1.076, 21.92], [0.166, 9.825, 22.205], [2.902, 3.237, 18.994], [9.124, 4.553, 19.457], [5.166, 2.794, 20.104], [5.413, 2.827, 22.203], [5.348, 1.122, 17.974], [8.655, 3.605, 15.0], [2.132, 8.554, 19.136], [1.277, 4.578, 21.925], [1.604, 6.325, 23.742], [4.046, 6.328, 23.678], [10.257, 8.308, 18.212], [6.852, 9.828, 23.73], [2.746, 6.099, 19.613], [7.877, 9.948, 19.754], [9.248, 4.583, 21.719], [4.0, 4.581, 21.722], [9.292, 6.326, 23.683], [10.522, 2.885, 19.85], [1.279, 8.071, 21.923], [3.068, 10.466, 15.777], [5.412, 9.828, 22.206], [1.265, 2.476, 18.193], [1.378, 1.474, 12.033], [6.529, 8.078, 21.913], [3.7, 2.752, 14.031], [1.966, 5.728, 15.468], [3.175, 6.693, 14.614], [2.923, 4.429, 16.213], [0.278, 2.989, 16.465], [7.053, 5.094, 14.762], [0.324, 5.386, 15.115], [4.116, 7.18, 16.113], [10.466, 9.912, 20.095], [7.325, 6.536, 13.396], [2.172, 6.829, 16.854], [3.942, 3.102, 15.727], [3.908, 0.63, 12.158], [5.021, 0.556, 14.94], [4.731, 1.429, 13.46], [7.25, 9.008, 14.677], [0.28, 7.22, 11.602], [6.68, 6.469, 17.604], [2.116, 0.762, 19.008], [9.616, 4.675, 16.321], [4.757, 9.803, 19.993], [5.688, 3.309, 15.962], [0.947, 9.84, 18.5]]}, "run_times": ["melt and quench of 2 cells with the learned potential PET-MAD, 64 runs (167 atoms): 2,345 to 8,513 s each on 4 vCPUs (AMD EPYC, Intel Xeon).", "r²SCAN relaxation, 126 runs (167 atoms): 116 to 744 s each on 16 vCPUs (AMD EPYC, Intel Xeon).", "HSE06 single point, 4 runs (167 atoms): 436 to 985 s each on 16 vCPUs (AMD EPYC, Intel Xeon).", "r²SCAN relaxation (167 atoms): 988 s on 16 vCPUs (Intel Xeon)."]}